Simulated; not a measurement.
{"formula": "SrF2", "space_group": "Fm-3m", "property": "effective masses", "method": {"name": "r²SCAN without spin–orbit coupling or phonons, as the bare bands' conductivity masses, averaged over each edge's carriers at 300 K", "program": "The DFT code and BoltzTraP2 26.3.1", "known_error": "In our tests against HSE06 with spin–orbit coupling, r²SCAN's mean masses were 8% off for the electrons of 12 semiconductors and 13% off for the holes of nine, which were mostly too light."}, "notes": ["The distance to the next band is the least at one k-point, among the states within 0.1 eV of the edge.", "The remaining notes are on the crystal's structure and ground state.", "The gap of a halide in r²SCAN is typically 25 to 35% too narrow, by our tests."], "structure": {"cell": {"a": 5.791}, "sites": [["Sr", "4a", 0, 0, 0], ["F", "8c", 0.25, 0.25, 0.25]], "relaxed_in": "r²SCAN", "starting_structure": "a calculated one from the Open Quantum Materials Database"}, "values": {"electron_mass_mₑ": 0.53, "electron_density_of_states_mass_mₑ": 0.53, "effective_density_of_conduction_states_at_300_K_per_cm3": 9.7e+18, "conduction_bottom_at": "Γ", "distance_to_the_next_conduction_band_eV": 3.21, "hole_mass_mₑ": 3.0, "hole_density_of_states_mass_mₑ": 12, "effective_density_of_valence_states_at_300_K_per_cm3": 1e+21, "valence_top_at": "X", "distance_to_the_next_valence_band_eV": 0.0}, "ground_state": {"method": "r²SCAN", "program": "dft", "energy_above_hull_meV_per_atom": 0, "magnetic_order": "none"}, "notes_on_the_results": {"notes": ["The remaining notes are on the crystal's structure and ground state.", "The crystal's relaxation began in space group Pnnm with 6 atoms in the primitive cell, and ended within 0.03 Å of the higher symmetry of space group Fm-3m."]}, "run_times": {"this_property": ["r²SCAN single point with band energies, 5 runs (3 atoms, 6×6×6 k-mesh): from 6 s (bands at 45 k-points) to 10 s (bands at 320 k-points) on 4 vCPUs (Intel Xeon), summing to 41 s.", "BoltzTraP2, band interpolation and Boltzmann transport (3 atoms, 4 bands, 501 irreducible k-points): 13 s on 4 vCPUs (Intel Xeon).", "Together these used 3.6 vCPU-minutes."]}}